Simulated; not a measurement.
{"formula": "Cu(NO3)2·6H2O", "space_group": "P-1", "property": "refractive index and optical absorption", "method": {"name": "r²SCAN+rVV10 by independent particles, moved to HSE06's gap, without excitons, local fields, phonons or spin–orbit coupling", "program": "dft", "known_error": "We have no test on magnets, and in our tests on 54 other crystals with direct gaps over 1.2 eV, it missed the refractive index measured below the gap by 3% on average."}, "notes": ["The nitrate ion also absorbs light near 4.1 eV, by an excitation within the ion, which a band gap leaves out (in water at 303 nm: Holliman et al., 2017, Sci. Rep. 7, 11105).", "The onsets share the error of HSE06's gap. In our tests on nine magnetic oxides of copper, HSE06's gap was always wider than the measured one, by 1.4 eV on average.", "Coordinates of k are in the reciprocal axes of the conventional cell.", "The remaining notes are on the crystal's structure and ground state.", "Without a U, the gap in r²SCAN+rVV10 of a compound with moments on an open d shell can be several times too narrow.", "r²SCAN+rVV10 can choose the wrong magnetic order, or give one to a crystal that really has none."], "caution": "Some of these results are doubtful; see the notes after them.", "structure": {"cell": {"a": 5.736, "b": 7.517, "c": 10.951, "alpha": 106.63, "beta": 94.93, "gamma": 98.7}, "sites": [["N", "2i", 0.0587, 0.2613, 0.3873], ["N", "2i", 0.2702, 0.0507, 0.1267], ["H", "2i", 0.1117, 0.7089, 0.3959], ["H", "2i", 0.1136, 0.153, 0.8839], ["H", "2i", 0.1192, 0.8793, 0.3422], ["H", "2i", 0.1686, 0.6012, 0.186], ["H", "2i", 0.2157, 0.3969, 0.1247], ["H", "2i", 0.2654, 0.5594, 0.9825], ["H", "2i", 0.3101, 0.6012, 0.643], ["H", "2i", 0.3183, 0.0168, 0.6286], ["H", "2i", 0.3619, 0.6865, 0.897], ["H", "2i", 0.3543, 0.1567, 0.5485], ["H", "2i", 0.3639, 0.0839, 0.8708], ["H", "2i", 0.4351, 0.4538, 0.3622], ["Cu", "2i", 0.3501, 0.3541, 0.7684], ["O", "2i", 0.0519, 0.7462, 0.3236], ["O", "2i", 0.1614, 0.7856, 0.6095], ["O", "2i", 0.1351, 0.4199, 0.3787], ["O", "2i", 0.1276, 0.1592, 0.1243], ["O", "2i", 0.1968, 0.8831, 0.1205], ["O", "2i", 0.1967, 0.1488, 0.3929], ["O", "2i", 0.2605, 0.5673, 0.8932], ["O", "2i", 0.2841, 0.1936, 0.8799], ["O", "2i", 0.2683, 0.5296, 0.13], ["O", "2i", 0.3976, 0.499, 0.6433], ["O", "2i", 0.415, 0.1365, 0.6288], ["O", "2i", 0.5077, 0.8921, 0.8635]], "relaxed_in": "r²SCAN+rVV10", "starting_structure": "a calculated one from the Materials Project"}, "values": {"refractive_index_at_long_wavelengths": 1.53, "electronic_permittivity": 2.35, "refractive_index_at_589_nm": 1.55, "refractive_index_at_589_nm_by_polarisation": {"nearly perpendicular to the ab plane": 1.44, "at 7° from a": 1.58, "at 3° from b": 1.62}, "birefringence_at_long_wavelengths": 0.173, "birefringence_at_589_nm": 0.18, "abbe_number": 68, "onset_of_direct_absorption_at_1_per_μm_eV": 4.57, "onset_above_band_gap_eV": 0.04, "onset_of_direct_absorption_at_10_per_μm_eV": 7.89, "direct_absorption_at_589_nm_per_μm": 0, "efficiency_of_an_ideal_solar_cell_0.5_μm_thick_by_direct_absorption_percent": 0.0}, "ground_state": {"method": "r²SCAN+rVV10", "program": "dft", "energy_above_hull_meV_per_atom": 0, "magnetic_order": "antiferromagnetic", "kind_of_order_is_decided_in_this_method": false}, "notes_on_the_results": {"notes": ["Every transition is moved up by 3.09 eV, which makes the least direct gap 4.53 eV, as in HSE06. That is also its band gap.", "The transition across r²SCAN+rVV10's least direct gap, at the zone-boundary point k = (0, 0.5, −0.5), is forbidden or nearly so: its Kane energy 2|p|²/m is under 0.01 eV. No transition at that point up to 3.0 eV higher has a mean Kane energy of 1 eV.", "Some polarisation reaches 1 per μm at 4.53 eV, but from 4.63 to 5.23 eV none does, and only at 5.99 eV do they all. The first polarisation lies at 15° from a and the last at 40° from a, 26° apart. In between, the strongest absorption falls back to 0.00 per μm, at 4.77 eV.", "Up to 12 eV, the mean ε₂, smoothed by 0.1 eV, has peaks of 4.8 at 8.7 eV and 0.67 at 10.1 eV.", "The shift exceeds the gap that it corrects, so the strength of the absorption near the edge is uncertain. Where that absorption is strong, the index is uncertain too, even at long wavelengths. In a magnet one shift for all transitions is crude, and those within an ion's own shell, which colour many such crystals, are missing. Local fields, which are strong in a molecule or a molecular ion, would lower the index most along its bonds, and can halve the birefringence.", "A weaker band lies below the main absorption, and the onset at 1 per μm may be either's.", "The remaining notes are on the crystal's structure and ground state.", "The magnetic order is undecided, since the lowest states are too close to rank with confidence."]}, "run_times": {"this_property": ["HSE06 single point with band energies (54 atoms, 24 k-points, bands at 4 k-points, spin-polarised): 5.3 min on 32 vCPUs (Intel Xeon).", "r²SCAN+rVV10 single point with independent-particle optics (54 atoms, 105 k-points, 230 bands, k·p interpolation between the k-points, spin-polarised): 8.4 min on 16 vCPUs (Intel Xeon).", "r²SCAN+rVV10 single point with independent-particle optics (54 atoms, 105 k-points, 1 k-point for the optics, 63 empty bands, spin-polarised): 4.2 min on 16 vCPUs (Intel Xeon).", "Together these used 6.2 vCPU-hours."]}}